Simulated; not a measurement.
{"formula": "ScCuSn", "space_group": "P6_3mc", "property": "relaxed structure and formation energy", "method": {"name": "r²SCAN", "program": "dft", "known_error": "On alloys and other crystals with few anions or none in our tests, it missed measured formation enthalpies by 0.05 eV per atom and volumes by 1.5% on average. Its competing phases and elements may have used any of our builds. Put on one zero, their energies agreed within 0.13 meV per atom in nine of ten, but about one magnetic run in fifty ended in another state."}, "notes": ["A learned potential took the relaxation's first steps, and DFT finished it. No distortion of lower symmetry was looked for, except any that an order of spins or orbitals brings, so the crystal may be unstable against one.", "The values with spin–orbit coupling rest on a further run, with no atom moved. All the others leave it out.", "The hull is built from a list of measured and predicted phases of these elements, in the same method. Most of those were relaxed by a learned potential and then loosely by DFT, which in a few left the potential's cell as it was.", "In our tests the cohesive energies of 22 transition metals missed by 0.4 eV per atom on average, and a compound carries its elements' errors in proportion.", "The states at the Fermi level are averaged over about 0.1 eV.", "The formation energy is relative to hcp Sc (ferromagnetic in r²SCAN, unlike the real metal; the moments lower that metal by about 40 meV per Sc atom), fcc Cu and grey Sn.", "The relaxed crystal is itself among the listed phases, one from the Materials Project.", "r²SCAN puts grey tin, the reference for Sn, about 0.1 eV per atom too far below white tin, the metal (against the real difference in Mehl et al., arXiv:2010.07168). So a metal's formation energy can be about 0.1 eV too high for each Sn atom, as our fit to measured intermetallics also finds, with a wide scatter. That changes its energy above the hull only where elemental Sn is a competing phase."], "values": {"formation_energy_eV_per_atom": -0.589, "energy_above_hull_meV_per_atom": 18, "cohesive_energy_eV_per_atom": 4.32, "band_gap_eV": 0.0, "states_at_fermi_level_per_eV_per_atom": 0.15, "unenhanced_sommerfeld_coefficient_mJ_per_K2_per_mol_of_atoms": 0.35, "density_g_per_cm3": 6.59, "volume_Å3_per_atom": 19.08, "magnetic_order": "none", "formation_energy_with_spin_orbit_eV_per_atom": -0.589, "band_gap_with_spin_orbit_eV": 0.0, "states_at_fermi_level_with_spin_orbit_per_eV_per_atom": 0.15, "dimensions_of_bonding": 3, "is_polar": true, "nearest_neighbours_Å": {"Cu–Sn": 2.63, "Sc–Cu": 2.77}, "neighbours": {"Sc": "6 Cu (3 at 2.77 and 3 at 3.43 Å), 6 Sn (3 at 2.99 and 3 at 3.13 Å) and 2 Sc at 3.45 Å", "Cu": "4 Sn (3 at 2.63 and 1 at 2.73 Å) and 6 Sc (3 at 2.77 and 3 at 3.43 Å)", "Sn": "4 Cu (3 at 2.63 and 1 at 2.73 Å) and 6 Sc (3 at 2.99 and 3 at 3.13 Å)"}, "lowest_mixture_of_other_formulas": [{"formula": "Sc3Cu4Sn4", "space_group": "Immm", "share_of_atoms": 0.564, "formation_energy_eV_per_atom": -0.429, "structure_is_by_analogy": true}, {"formula": "Sc6Sn5", "space_group": "Ibam", "share_of_atoms": 0.282, "formation_energy_eV_per_atom": -0.729, "structure_is_from": "the Materials Project"}, {"formula": "ScCu5", "space_group": "F-43m", "share_of_atoms": 0.154, "formation_energy_eV_per_atom": -0.166, "structure_is_by_analogy": true}], "energy_above_that_mixture_meV_per_atom": -116}, "structure": {"cell": {"a": 4.379, "c": 6.893}, "sites": [["Sc", "2a", 0, 0, 0], ["Cu", "2b", "1/3", "2/3", 0.1644], ["Sn", "2b", "1/3", "2/3", 0.7684]], "relaxed_in": "r²SCAN", "before_relaxation": {"source": "a calculated one from the Materials Project", "space_group": "P6_3mc", "cell": {"a": 4.385, "c": 6.901}, "sites": [["Sc", "2a", 0, 0, 0], ["Cu", "2b", "1/3", "2/3", 0.1651], ["Sn", "2b", "1/3", "2/3", 0.7689]]}}, "notes_on_the_results": {"notes": ["The crystal lies 18 meV per atom above another structure of this formula, one built by analogy with a form of ScAuSn, in space group F-43m. That structure has a formation energy of −0.607 eV per atom and 19.8 Å³ per atom, and is listed with 3 atoms in its primitive cell. On its own mesh of k-points, that structure's gap is zero in r²SCAN.", "No lower state came from starting with parallel spins.", "It has no gap, as the valence and conduction bands overlap, by at least 0.69 eV.", "With spin–orbit coupling it has no gap, as the valence and conduction bands overlap by at least 0.69 eV. Without it there is none, as they overlap by at least 0.69 eV. The two overlaps come from different k-points, so a change in them needn't all be the coupling's."]}, "run_times": {"relaxation_and_ground_state": ["r²SCAN single point, 5 runs (6 atoms): from 3 s (320 k-points, light settings) to 18 s (847 k-points) on 4 vCPUs, summing to 53 s.", "r²SCAN relaxation (6 atoms, 486 k-points, 5 steps): 16 s on 4 vCPUs (Intel Xeon 6975P-C).", "r²SCAN single point with band energies (6 atoms, 486 k-points, bands at 174 k-points): 3 s on one H100 GPU.", "r²SCAN single point with band energies (6 atoms, 486 k-points, bands at 472 k-points): 8 s on 16 vCPUs (Intel Xeon).", "r²SCAN single point with band energies, 2 runs (6 atoms, 486 k-points): 6 s (bands at 21 k-points) and 15 s (bands at 6 k-points) on 4 vCPUs.", "r²SCAN single point with density of states (6 atoms, 245 k-points, 1,960-point k-mesh for the density of states): 18 s on 4 vCPUs (AMD EPYC).", "r²SCAN+SOC single point with density of states (6 atoms, 245 k-points, 1,960-point k-mesh for the density of states): 48 s on 4 vCPUs (AMD EPYC).", "r²SCAN+SOC single point with band energies (6 atoms, 245 k-points, bands at 11 k-points): 10 s on 4 vCPUs (AMD EPYC 9R45).", "Together these used 13 vCPU-minutes and 3 s of an H100."]}}